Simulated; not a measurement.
{"formula": "V4CrMn5", "space_group": "P4/mmm", "property": "electric field gradients and quadrupole couplings", "method": {"name": "r²SCAN", "program": "dft", "known_error": "In our tests on 74 crystals, none a known magnet or with a U, 83 quadrupole couplings lay typically 10% from the measured ones, but small ones can be far off, and in four salts with nearly degenerate d orbitals Fe's Mössbauer splittings were mostly 1.6 to 3 times too large."}, "notes": ["The gradients are for atoms at rest. Vzz is the tensor's principal value of largest size. A coupling is the size of eQVzz/h, for the isotope's tabulated quadrupole moment Q (Stone, IAEA, INDC(NDS)-0833, 2021). A site's number counts its element's sites in the structure's order.", "The gradients are those of the magnetic state, whose order, uneven filling of the orbitals or slight distortion can give a site a gradient or an asymmetry that the structure's symmetry forbids. Where it makes a site's atoms differ, the largest is given. An NQR line leaves out the hyperfine field of that order, which would split it.", "The remaining notes are on the crystal's structure and ground state.", "r²SCAN puts the magnetic metals Cr, Fe and Co too low in energy beside many of their compounds, so one that has been made can seem unstable, most of all where that element is among its competing phases.", "r²SCAN can give a metal moments that are too large, or that the real one lacks, and can choose the wrong order.", "r²SCAN's large moments on V or Mn made several metals' volumes over 5% too large in our tests."], "caution": "Some of these results are doubtful; see the notes after them.", "values": {"sites": {"V1": {"Vzz_1e21_V_per_m2": 0.71, "asymmetry": 0.0, "Vzz_axis": "along c", "isotope": "51V", "quadrupole_coupling_size_MHz": 0.895, "highest_NQR_line_MHz": 0.192}, "V2": {"Vzz_1e21_V_per_m2": -0.05, "asymmetry": 0.0, "Vzz_axis": "along c", "isotope": "51V", "quadrupole_coupling_size_MHz": 0.069, "highest_NQR_line_MHz": 0.015}, "Cr": {"Vzz_1e21_V_per_m2": -1.69, "asymmetry": 0.0, "isotope": "53Cr", "quadrupole_coupling_size_MHz": 6.14, "highest_NQR_line_MHz": 3.07}, "Mn1": {"Vzz_1e21_V_per_m2": -0.23, "asymmetry": 0.0, "isotope": "55Mn", "quadrupole_coupling_size_MHz": 1.85, "highest_NQR_line_MHz": 0.555}, "Mn2": {"Vzz_1e21_V_per_m2": 0.4, "asymmetry": 0.0, "isotope": "55Mn", "quadrupole_coupling_size_MHz": 3.16, "highest_NQR_line_MHz": 0.947}, "Mn3": {"Vzz_1e21_V_per_m2": -0.25, "asymmetry": 0.0, "isotope": "55Mn", "quadrupole_coupling_size_MHz": 1.99, "highest_NQR_line_MHz": 0.598}}}, "structure": {"cell": {"a": 2.994, "c": 15.082}, "sites": [["V", "2g", 0, 0, 0.2011], ["V", "2g", 0, 0, 0.4007], ["Cr", "1a", 0, 0, 0], ["Mn", "1d", 0.5, 0.5, 0.5], ["Mn", "2h", 0.5, 0.5, 0.1033], ["Mn", "2h", 0.5, 0.5, 0.3014]], "relaxed_in": "r²SCAN", "starting_structure": "a calculated one from the Open Quantum Materials Database"}, "ground_state": {"method": "r²SCAN", "program": "dft", "energy_above_hull_meV_per_atom": 6, "magnetic_order": "ferrimagnetic"}, "notes_on_the_results": {"notes": ["At V2, a coarser mesh of k-points changes the gradient by 19%.", "By Löwdin's projections, V1's d orbitals hold 3.96 electrons, and dxy + dx²−y² − (dxz + dyz)/2 − dz² is 0.00, with z along the axis of Vzz; V2's d orbitals hold 3.93 electrons, and dxy + dx²−y² − (dxz + dyz)/2 − dz² is 0.00, with z along the axis of Vzz. These counts move charge from anions to cations, so they compare only between sites with like neighbours, and to about 0.03 electron. A positive imbalance makes Vzz more positive, but uneven p orbitals, which aren't counted, often outweigh it.", "At Cr, Mn1, Mn2 and Mn3, a coarser mesh of k-points may change the gradient by up to a quarter, or by 0.04 × 10²¹ V/m² where it is small."]}, "run_times": {"this_property": ["r²SCAN single point with electric field gradients, 2 runs (10 atoms, spin-polarised): 42 s (1,350 k-points) and 66 s (2,888 k-points) on 16 vCPUs (AMD EPYC).", "r²SCAN single point (10 atoms, 676 k-points, spin-polarised): 27 s on 16 vCPUs (AMD EPYC).", "Together these used 36 vCPU-minutes."]}}